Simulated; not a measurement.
{"molecule": "AuMe(PF3)", "what": "How methyl(trifluorophosphine)gold ionises, takes up an electron and breaks into ions, in the gas", "formula": "CH3AuF3P", "ligands": {"Me": "methyl", "PF3": "trifluorophosphine"}, "about": "Each species is calculated as one molecule in vacuum, in its lowest form found. Molecules are chosen to fill series, and some have never been made.", "series": ["The ions of AuMeL (L neutral), in the gas", "Ions by the loss of Me from AuMeL (L neutral), in the gas", "Ions by the loss of L from AuMeL (L neutral), in the gas"], "method": {"program": "PySCF 2.15.1, with density fitting. Our own code converges most of its orbitals, by direct minimisation, moves the atoms, and does some of its sums in a faster order.", "structures": "Relaxed in ωB97X-D3(BJ) and def2-TZVP (def2-SVP on C and H past 12 atoms), with core potentials beyond Kr, and with diffuse s and p functions for an anion. Differences of its forces gave the harmonic vibrations. Hirshfeld's charges and spins rest on spherical, spin-restricted Hartree–Fock atoms in their ground configurations, with fractional fillings.", "search": "A neutral's shapes, conformers and spins were searched with the learned potential OrbMol-v2, and then with DFT. Each ion was relaxed in its likely spins, first in def2-SVP, from the neutral's structure, from forms that the potential proposed and, with up to 8 atoms, from stretched and bent ones. It's the lowest form that any start reached, even if its bonds changed. Other isomers weren't searched for, and may lie lower.", "energies": "Differences of single points on those structures, with all electrons and scalar relativity (X2C), in x2c-TZVPPall with diffuse s, p and d functions (on H, x2c-TZVPall with a diffuse s). Each electronic state is the lowest found in ωB97X-D3(BJ), and the other methods start from it. Open shells are unrestricted, and so is a singlet where that was found to lower it. The main method is ωB97M-V, whose VV10 term is added after convergence, and B2GP-PLYP is a double hybrid. Each species has the spin that is lowest in ωB97M-V, unless all three other functionals put another lower. PBE0, and r²SCAN more so, tend to spread a hole or an extra electron too widely, which makes such ions too stable. An anion counts only if it holds its electron, in ωB97M-V and at its own structure, since the energy of one that doesn't depends on the basis.", "CCSD(T)": "On BHandHLYP's determinant of the same state, in x2c-QZVPPall with diffuse s to f functions (on H, x2c-TZVPPall with diffuse s and p). The empty orbitals are cut to the natural ones with fillings over about 10⁻⁴, and MP2 adds the rest. The valence is correlated, with the outer core of groups 1 to 12 and the filled d shell of groups 13 and 14. It isn't extrapolated to a complete basis.", "shared_terms": "Every method's value includes the same spin–orbit shift, from two-component X2C with Boettger's screening, in a split-valence basis, with 30% exact and 70% non-collinear Slater exchange, whose spin part is scaled where a transition metal's spin would otherwise change. In tests that scaling itself lowered a state by up to 0.14 eV (2% of an ionisation energy), and which states had it isn't recorded. The shift can also miss much of a degenerate level's lowering, which matters most in small radicals of heavy metals. Adiabatic values and thresholds are for 0 K, with the same unscaled zero-point energies. Vertical ones have none. An affinity is positive where the anion lies below the neutral.", "neutrals_whose_search_was_refined_in_PBE0-D3(BJ)_in_dft": ["AuMe(PF3)", "CH3", "AuMe", "PF3"]}, "checks_against_measurements": ["On 24 measured vertical ionisation energies of transition metals' compounds (d⁰ and d¹⁰ halides and oxides, metallocenes and two carbonyls), ωB97M-V is off by a mean of 0.22 eV (2.3%), which passes the limit of 5% that was set beforehand, as do its trends. It had no case like this one, so this counts as unchecked.", "On 23 measured adiabatic ionisation energies of transition metals' compounds (small oxides, carbonyls, Cp compounds and three monofluorides), ωB97M-V is off by a mean of 0.22 eV (2.9%), which passes the limit of 5% that was set beforehand, as do its trends. It had no case like this one, so this counts as unchecked.", "On 36 measured adiabatic electron affinities of transition metals' compounds (mostly oxides and carbonyls, with only two halides), ωB97M-V is off by a mean of 0.20 eV (9.8%), which passes the limit of 12% that was set beforehand, as do its trends. It had no case like this one, so this counts as unchecked.", "On 14 measured vertical detachment energies (two thirds of them of metal halides' closed-shell anions), ωB97M-V is off by a mean of 0.13 eV (2.7%), but that is too few to judge. It gave no value for 1 more. Its mean signed error is -2.0%, and its largest is 0.22 eV. Its differences between related molecules are 17% off, and 5 of the 5 that are clearly not zero have the right sign. The other methods' mean errors are PBE0-D3(BJ) 11.1% on 14, r²SCAN-D4 15.0% on 14, B2GP-PLYP-D3(BJ) 5.4% on 14, CCSD(T) 1.2% on 14.", "On 16 measured thresholds of dissociative ionisation (of halomethanes, three hydrides and three carbonyls), ωB97M-V is off by a mean of 0.25 eV (2.1%), which passes the limit of 3% that was set beforehand, as do its trends. It had no case like this one, so this counts as unchecked.", "Vertical affinities and the other thresholds have no check of their own."], "check_of_the_search": "120 of these molecules, of up to 25 atoms, were drawn at random and calculated again from other starts, with twice the search. Of 63 main-group ones, 59 kept their ionisation energies and adiabatic affinity within 0.05 eV (about 0.5% of an ionisation energy), and in 1 a value changed by over 0.2 eV or only one search found the ion. Of 57 with a transition metal, 54 kept their ionisation energies and adiabatic affinity within 0.05 eV (about 0.5% of an ionisation energy), and in none a value changed by over 0.2 eV or only one search found the ion.", "check_in_a_second_code": "Psi4 1.11 repeated ωB97M-V's single points for 56 small molecules drawn at random, from its own first guess and with no search for the electronic state. Of 99 adiabatic ionisation energies and affinities, 88 agree within 0.02 eV (about 0.2% of an ionisation energy, or 1% of an affinity), and 9 differ by over 0.1 eV. In 8 of those Psi4's total energies are the higher, as they would be if it stopped in a higher state. The median difference is 0.3 meV. ", "ionisation": {"vertical_ionisation_energy": {"eV": {"ωB97M-V": 9.41, "PBE0-D3(BJ)": 9.43, "r²SCAN-D4": 9.45, "B2GP-PLYP-D3(BJ)": 9.58, "CCSD(T)": 9.62}, "agreement": "They agree on its sign, and span 0.21 eV (2% of ωB97M-V's).", "of_which_eV": {"spin–orbit": 0.02}}, "adiabatic_ionisation_energy": {"eV": {"ωB97M-V": 8.98, "PBE0-D3(BJ)": 9.0, "r²SCAN-D4": 9.01, "B2GP-PLYP-D3(BJ)": 9.1, "CCSD(T)": 9.12}, "agreement": "They agree on its sign, and span 0.14 eV (2% of ωB97M-V's).", "of_which_eV": {"zero-point": -0.06, "spin–orbit": 0.04}}, "the_ion's_relaxation_from_the_neutral's_structure_in_ωB97M-V_eV": -0.38, "the_orbital_that_is_emptied_in_ωB97M-V": {"percent_on": {"C 2p": 54, "Au 6s": 26, "Au 5d": 9}, "rms_radius_Å": 1.6, "without_that_electron_it_is_a": "doublet"}}, "attachment": {"adiabatic_electron_affinity": {"eV": {"ωB97M-V": 0.45, "PBE0-D3(BJ)": 0.57, "r²SCAN-D4": 0.62, "B2GP-PLYP-D3(BJ)": 0.44, "CCSD(T)": 0.38}, "agreement": "They agree on its sign, and span 0.24 eV (53% of ωB97M-V's).", "of_which_eV": {"zero-point": 0.09, "spin–orbit": -0.01}}, "anion's_vertical_detachment_energy": {"eV": {"ωB97M-V": 3.04, "PBE0-D3(BJ)": 3.13, "r²SCAN-D4": 2.99, "B2GP-PLYP-D3(BJ)": 3.08, "CCSD(T)": 3.1}, "agreement": "They agree on its sign, and span 0.14 eV (5% of ωB97M-V's).", "of_which_eV": {"spin–orbit": 0.01}}, "the_extra_electron's_orbital_in_the_relaxed_anion_in_ωB97M-V": {"percent_on": {"P 3p": 60, "F 2p": 22, "C 2p": 5, "P 3s": 5}, "rms_radius_Å": 1.9, "without_that_electron_it_is_a": "singlet"}, "notes": ["At the neutral's structure, AuMe(PF3)⁻ isn't bound in these calculations, so no vertical affinity is given."]}, "breaking": {"a_threshold_is": "The least energy that an electron has to bring, for two parts at rest in their lowest forms. An ion can appear later than that, since no barrier or rate of breaking is calculated, and attachment happens only at the molecule's resonances, which aren't calculated either. A negative threshold means that the step gives out energy. To break a bond into neutrals or an ion pair, an electron usually has to excite the molecule first, which can take several eV more than the energy given. Only the breaks that are listed were calculated, and another, such as one within a ligand or the loss of H2 or HX, may need less.", "breaks": [{"parts": [{"species": "Au(PF3)", "name": "(trifluorophosphine)gold", "spins": {"Au(PF3)": "doublet", "Au(PF3)⁺": "singlet", "Au(PF3)⁻": "singlet"}, "in_ωB97M-V_eV": {"adiabatic ionisation energy": 7.12, "adiabatic electron affinity": 1.9}}, {"species": "CH3", "name": "methyl radical", "spins": {"CH3": "doublet", "CH3⁺": "singlet", "CH3⁻": "singlet"}, "in_ωB97M-V_eV": {"adiabatic ionisation energy": 9.74, "adiabatic electron affinity": 0.05}}], "thresholds": [{"bond dissociation energy at 0 K": "AuMe(PF3) → Au(PF3) + CH3", "eV": {"ωB97M-V": 3.33, "PBE0-D3(BJ)": 3.27, "r²SCAN-D4": 3.16, "B2GP-PLYP-D3(BJ)": 3.34, "CCSD(T)": 3.34}, "agreement": "They agree on its sign, and span 0.18 eV (5% of ωB97M-V's).", "of_which_eV": {"zero-point": -0.19, "spin–orbit": 0.04}}, {"dissociative ionisation": "e⁻ + AuMe(PF3) → Au(PF3)⁺ + CH3 + 2 e⁻", "eV": {"ωB97M-V": 10.45, "PBE0-D3(BJ)": 10.52, "r²SCAN-D4": 10.55, "B2GP-PLYP-D3(BJ)": 10.58, "CCSD(T)": 10.55}, "agreement": "They agree on its sign, and span 0.13 eV (1% of ωB97M-V's).", "of_which_eV": {"zero-point": -0.15, "spin–orbit": 0.07}, "dissociation_energy_of_AuMe(PF3)⁺_into_these_in_ωB97M-V_eV": 1.46}, {"dissociative ionisation": "e⁻ + AuMe(PF3) → Au(PF3) + CH3⁺ + 2 e⁻", "eV": {"ωB97M-V": 13.06, "PBE0-D3(BJ)": 13.26, "r²SCAN-D4": 13.31, "B2GP-PLYP-D3(BJ)": 13.12, "CCSD(T)": 13.15}, "agreement": "They agree on its sign, and span 0.25 eV (2% of ωB97M-V's).", "of_which_eV": {"zero-point": -0.15, "spin–orbit": 0.04}, "dissociation_energy_of_AuMe(PF3)⁺_into_these_in_ωB97M-V_eV": 4.08}, {"dissociative attachment": "e⁻ + AuMe(PF3) → Au(PF3)⁻ + CH3", "eV": {"ωB97M-V": 1.43, "PBE0-D3(BJ)": 1.24, "r²SCAN-D4": 1.06, "B2GP-PLYP-D3(BJ)": 1.19, "CCSD(T)": 1.17}, "agreement": "They agree on its sign, and span 0.37 eV (26% of ωB97M-V's).", "of_which_eV": {"zero-point": -0.22, "spin–orbit": 0.06}, "dissociation_energy_of_AuMe(PF3)⁻_into_these_in_ωB97M-V_eV": 1.88}, {"dissociative attachment": "e⁻ + AuMe(PF3) → Au(PF3) + CH3⁻", "eV": {"ωB97M-V": 3.27, "PBE0-D3(BJ)": 3.34, "r²SCAN-D4": 3.29, "B2GP-PLYP-D3(BJ)": 3.39, "CCSD(T)": 3.28}, "agreement": "They agree on its sign, and span 0.12 eV (4% of ωB97M-V's).", "of_which_eV": {"zero-point": -0.22, "spin–orbit": 0.04}, "dissociation_energy_of_AuMe(PF3)⁻_into_these_in_ωB97M-V_eV": 3.73}, {"ion pair": "e⁻ + AuMe(PF3) → Au(PF3)⁺ + CH3⁻ + e⁻", "eV": {"ωB97M-V": 10.39, "PBE0-D3(BJ)": 10.59, "r²SCAN-D4": 10.68, "B2GP-PLYP-D3(BJ)": 10.63, "CCSD(T)": 10.5}, "agreement": "They agree on its sign, and span 0.29 eV (3% of ωB97M-V's).", "of_which_eV": {"zero-point": -0.18, "spin–orbit": 0.07}}]}, {"parts": [{"species": "AuMe", "name": "methylgold", "spins": {"AuMe": "singlet", "AuMe⁺": "doublet", "AuMe⁻": "doublet"}, "in_ωB97M-V_eV": {"adiabatic ionisation energy": 9.2, "adiabatic electron affinity": 0.57}}, {"species": "PF3", "name": "phosphorus trifluoride", "spins": {"PF3": "singlet", "PF3⁺": "doublet", "PF3⁻": "doublet"}, "in_ωB97M-V_eV": {"adiabatic ionisation energy": 11.4, "adiabatic electron affinity": -0.36}}], "thresholds": [{"bond dissociation energy at 0 K": "AuMe(PF3) → AuMe + PF3", "eV": {"ωB97M-V": 1.44, "PBE0-D3(BJ)": 1.52, "r²SCAN-D4": 1.61, "B2GP-PLYP-D3(BJ)": 1.5, "CCSD(T)": 1.42}, "agreement": "They agree on its sign, and span 0.19 eV (13% of ωB97M-V's).", "of_which_eV": {"zero-point": -0.06, "spin–orbit": 0.04}}, {"dissociative ionisation": "e⁻ + AuMe(PF3) → AuMe⁺ + PF3 + 2 e⁻", "eV": {"ωB97M-V": 10.63, "PBE0-D3(BJ)": 10.85, "r²SCAN-D4": 11.07, "B2GP-PLYP-D3(BJ)": 10.97, "CCSD(T)": 10.9}, "agreement": "They agree on its sign, and span 0.44 eV (4% of ωB97M-V's).", "of_which_eV": {"zero-point": -0.08, "spin–orbit": 0.01}, "dissociation_energy_of_AuMe(PF3)⁺_into_these_in_ωB97M-V_eV": 1.65}, {"dissociative ionisation": "e⁻ + AuMe(PF3) → AuMe + PF3⁺ + 2 e⁻", "eV": {"ωB97M-V": 12.84, "PBE0-D3(BJ)": 12.7, "r²SCAN-D4": 12.63, "B2GP-PLYP-D3(BJ)": 12.75, "CCSD(T)": 12.76}, "agreement": "They agree on its sign, and span 0.21 eV (2% of ωB97M-V's).", "of_which_eV": {"zero-point": -0.02, "spin–orbit": 0.04}, "dissociation_energy_of_AuMe(PF3)⁺_into_these_in_ωB97M-V_eV": 3.86}, {"dissociative attachment": "e⁻ + AuMe(PF3) → AuMe⁻ + PF3", "eV": {"ωB97M-V": 0.87, "PBE0-D3(BJ)": 0.9, "r²SCAN-D4": 0.94, "B2GP-PLYP-D3(BJ)": 0.96, "CCSD(T)": 0.82}, "agreement": "They agree on its sign, and span 0.14 eV (16% of ωB97M-V's).", "of_which_eV": {"zero-point": -0.11, "spin–orbit": 0.03}, "dissociation_energy_of_AuMe(PF3)⁻_into_these_in_ωB97M-V_eV": 1.32}, {"dissociative attachment": "e⁻ + AuMe(PF3) → AuMe + PF3⁻", "eV": {"ωB97M-V": 1.8, "PBE0-D3(BJ)": 1.73, "r²SCAN-D4": 1.78, "B2GP-PLYP-D3(BJ)": 1.84, "CCSD(T)": 1.87}, "agreement": "They agree on its sign, and span 0.14 eV (8% of ωB97M-V's).", "of_which_eV": {"zero-point": -0.14, "spin–orbit": 0.04}, "dissociation_energy_of_AuMe(PF3)⁻_into_these_in_ωB97M-V_eV": 2.25}, {"ion pair": "e⁻ + AuMe(PF3) → AuMe⁺ + PF3⁻ + e⁻", "eV": {"ωB97M-V": 11.0, "PBE0-D3(BJ)": 11.05, "r²SCAN-D4": 11.24, "B2GP-PLYP-D3(BJ)": 11.31, "CCSD(T)": 11.35}, "agreement": "They agree on its sign, and span 0.35 eV (3% of ωB97M-V's).", "of_which_eV": {"zero-point": -0.16, "spin–orbit": 0.0}}]}], "notes": ["In ωB97M-V the lowest dissociative ionisation here is e⁻ + AuMe(PF3) → Au(PF3)⁺ + CH3 + 2 e⁻, at 10.45 eV. It's the lowest in the other methods too.", "In ωB97M-V the lowest dissociative attachment here is e⁻ + AuMe(PF3) → AuMe⁻ + PF3, at 0.87 eV. It's the lowest in the other methods too."]}, "structures": [{"species": "AuMe(PF3)", "spin": "singlet", "in_ωB97X-D3(BJ)": {"parts": [{"part": "Au", "count": 1, "Hirshfeld_charge_e": 0.16}, {"part": "Me", "count": 1, "distances_Å": {"Au–C": 2.061}, "Hirshfeld_charge_e": -0.26}, {"part": "PF3", "count": 1, "distances_Å": {"Au–P": 2.226}, "Hirshfeld_charge_e": 0.1}], "angles_degrees": {"C–Au–P": [180]}, "zero_point_energy_eV": 1.268, "atoms_Å": "Au 0.000 0.000 0.000; C 1.798 0.216 -0.985; H 2.089 -0.718 -1.473; H 1.728 0.993 -1.751; H 2.592 0.497 -0.287; F -2.583 1.038 1.702; P -1.948 -0.224 1.054; F -2.035 -1.196 2.264; F -3.171 -0.729 0.239"}}, {"species": "AuMe(PF3)⁺", "spin": "doublet", "⟨S²⟩_in_ωB97M-V": 0.76, "starts_relaxed": {"by the learned potential": 18, "by DFT": 2}, "in_ωB97X-D3(BJ)": {"parts": [{"part": "Au", "count": 1, "Hirshfeld_charge_e": 0.42, "Hirshfeld_spin": 0.31}, {"part": "Me", "count": 1, "distances_Å": {"Au–C": 2.219}, "Hirshfeld_charge_e": 0.23, "Hirshfeld_spin": 0.65}, {"part": "PF3", "count": 1, "distances_Å": {"Au–P": 2.269}, "Hirshfeld_charge_e": 0.35, "Hirshfeld_spin": 0.04}], "angles_degrees": {"C–Au–P": [180]}, "zero_point_energy_eV": 1.205, "atoms_Å": "Au 0.000 0.000 0.000; C 1.942 0.230 -1.048; H 1.850 -0.585 -1.765; H 1.818 1.245 -1.424; H 2.614 0.085 -0.204; F -2.692 1.091 1.418; P -1.989 -0.221 1.068; F -1.941 -0.950 2.410; F -3.065 -0.989 0.303"}}, {"species": "AuMe(PF3)⁻", "spin": "doublet", "⟨S²⟩_in_ωB97M-V": 0.75, "starts_relaxed": {"by the learned potential": 14, "by DFT": 2}, "in_ωB97X-D3(BJ)": {"parts": [{"part": "Au", "count": 1, "Hirshfeld_charge_e": 0.03, "Hirshfeld_spin": 0.07}, {"part": "Me", "count": 1, "distances_Å": {"Au–C": 2.087}, "Hirshfeld_charge_e": -0.38, "Hirshfeld_spin": 0.03}, {"part": "PF3", "count": 1, "distances_Å": {"Au–P": 2.321}, "Hirshfeld_charge_e": -0.65, "Hirshfeld_spin": 0.9}], "angles_degrees": {"C–Au–P": [180]}, "zero_point_energy_eV": 1.18, "atoms_Å": "Au 0.000 0.000 0.000; C -1.446 -1.397 0.559; H -2.451 -0.959 0.542; H -1.269 -1.773 1.575; H -1.451 -2.262 -0.115; F 1.097 2.574 -1.769; P 1.606 1.556 -0.622; F 1.353 2.797 0.525; F 2.467 0.705 -1.827"}}], "run_times": ["ωB97X-D3(BJ) relaxations of a neutral species, with its vibrations, and its single points in four functionals and with spin–orbit coupling, and its ions at that structure, its Hartree–Fock orbitals and its dipole in small fields, in PySCF, 2 runs (5 to 9 atoms): 450 to 593 s each on 8 vCPUs (AMD EPYC).", "CCSD(T) in a quadruple-zeta basis, in PySCF, 5 runs (9 atoms): 935 to 5,028 s each on 32 vCPUs (AMD EPYC, Intel Xeon).", "search over the ions' shapes, conformers and spins, with the learned potential OrbMol-v2, 5 runs (4 to 9 atoms): 14 to 24 s each on 4 vCPUs (AMD EPYC).", "ωB97X-D3(BJ) relaxations of a cation, with its vibrations, and its single points in four functionals and with spin–orbit coupling, in PySCF, 2 runs (5 to 9 atoms): 173 to 766 s each on 8 vCPUs (AMD EPYC).", "ωB97X-D3(BJ) relaxations of an anion, with its vibrations, and its single points in four functionals and with spin–orbit coupling, in PySCF, 2 runs (5 to 9 atoms): 469 to 958 s each on 8 vCPUs (AMD EPYC, Intel Xeon).", "search over shapes, conformers and spins, with the learned potential OrbMol-v2 (5 atoms): 18 s on 4 vCPUs (AMD EPYC).", "CCSD(T) in a quadruple-zeta basis, in PySCF, 6 runs (5 atoms): 258 to 1,882 s each on 16 vCPUs (AMD EPYC).", "ωB97X-D3(BJ) relaxations of a neutral species, with its vibrations, and its single points in four functionals and with spin–orbit coupling, and its ions at that structure, its Hartree–Fock orbitals and its dipole in small fields, in PySCF, 3 runs (4 to 5 atoms): 35 to 164 s each on 4 vCPUs (AMD EPYC).", "CCSD(T) in a quadruple-zeta basis, in PySCF, 3 runs (4 atoms): 9 to 14 s each on 4 vCPUs (AMD EPYC).", "ωB97X-D3(BJ) relaxations of a cation, with its vibrations, and its single points in four functionals and with spin–orbit coupling, in PySCF, 3 runs (4 to 5 atoms): 17 to 159 s each on 4 vCPUs (AMD EPYC, Intel Xeon).", "ωB97X-D3(BJ) relaxations of an anion, with its vibrations, and its single points in four functionals and with spin–orbit coupling, in PySCF, 3 runs (4 to 5 atoms): 29 to 226 s each on 4 vCPUs (AMD EPYC, Intel Xeon).", "CCSD(T) in a quadruple-zeta basis, in PySCF, 6 runs (4 to 5 atoms): 95 to 429 s each on 8 vCPUs (AMD EPYC, Intel Xeon)."]}